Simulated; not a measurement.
{"material": "amorphous SiO₂/largely crystalline HfO₂ with an oxide layer of 75% U and 25% Te", "family": "dipole layers between amorphous silica and largely crystalline hafnia", "design": {"dopant": "Te", "codopant": "U", "share": 75}, "added_cations_1e14_per_cm2": {"Te": 1.81, "U": 5.44}, "method": "Learned potentials made this structure. NEP89 quenched the two films, and PET-MAD relaxed them, and then, with every mass set to 25 u, melted the middle of the stack at 5000 K, held it at 3200 K for 4.5 ps, cooled it to 1400 K in 9 ps and then to 100 K, and relaxed it. r²SCAN at 500 eV (PAW, Γ point, dipole correction) then relaxed it for up to 12 steps, towards 0.12 eV/Å. Atoms tagged 0 stayed where the potentials put them, and those tagged 2 moved as one body. The undoped stacks' and crystalline oxides' values were calculated beforehand in the DFT code, with the same PAW files. A threshold shift is the vacuum step of a blank, which is the same stack with a layer of HfO₂, less this stack's.", "check_against_measurements": "This method missed its check: for six elements, differences between mean shifts were 0.32 V off, where 0.25 was allowed and predicting no change gives 0.44. That supports a large change's direction, and not its size. The other quantities are unchecked. No measured shift was compared for Te. No measured shift was compared for U.", "limits": "There is no silicon channel, gate metal or fixed charge, and the layer was put at the interface by hand. The potentials have no explicit long-range electrostatics. PET-MAD's energies favour large dipoles more than r²SCAN's do, so it probably exaggerates differences between layers. The slab's free faces can set its gap. The melt's height is fixed by an assumed volume for each oxide, which the added thickness mostly repeats.", "note": "This is one small glass. Its step scatters from glass to glass by 0.6 to 1.2 V, depending on the layer, so only the mean of many is a prediction. A state's shares are as the DFT code divides it among the atoms, and another division would give other shares.", "zero_of_the_shifts": "The blank only adds HfO₂ to HfO₂, which should shift nothing, yet its vacuum step lies 0.26 ± 0.05 V from that of the stack with no layer, for an unknown cause. So the zero of these shifts is unsure by about that much, and those from the blank were mostly more negative than the measured ones.", "threshold_shift_of_all_cells_V": {"mean": -0.305, "standard_error": 0.071, "cells": 121, "mean_from_the_stack_with_no_layer": -0.029}, "r2SCAN": {"vacuum_step_hafnia_less_silica_eV": -2.273, "slab_gap_eV": 1.13, "highest_filled_state_shares": {"Si": 0.01, "O": 0.76, "Hf": 0.01, "U": 0.08, "Te": 0.13}, "lowest_empty_state_shares": {"Si": 0.0, "O": 0.09, "Hf": 0.0, "U": 0.91, "Te": 0.0}, "threshold_shift_V": 1.006, "largest_force_left_eV_per_angstrom": 0.105, "dopants": {"Te": {"effective_coordination_number": 2.99, "oxygen_bond_angstrom": 1.909, "share_of_its_oxygens_on_Si": 0.33, "share_of_its_oxygens_on_Hf": 0.17}, "U": {"effective_coordination_number": 4.25, "oxygen_bond_angstrom": 1.999, "share_of_its_oxygens_on_Si": 0.45, "share_of_its_oxygens_on_Hf": 0.29}}, "Si_O_Si_bridges": 37, "oxygens_on_one_Si": 22, "O_O_bonds": 0}, "structure_from_the_learned_potentials": {"cell_angstrom": [10.5, 10.5, 30.0], "elements": "Si O Si O O O O O O Si O O Si O O O Si O O O Si O O O Si O O O O O Si O Si Si Si Si Si Si O O O O O Si Si O O O Si O O Si O Si Si O O Si O Si O O O O Si O O O O O Si O O O O Hf O O O O Hf O O Hf O Hf Hf O O O O O Hf O Hf O Hf O Hf Hf Hf O Hf O Hf O Hf O Hf O O Hf O O Hf O Hf O O O O O O Hf Hf Hf Hf O O O O Hf O O O O O O O O O Hf O O O U O O O Te O O Te O U O O O O O O O O U U U U O O O O O O O", "tags": "110101100111101110000000111110101111000111001001001010011001101110010001122221121222121211112112111212122211222112112211121112211222222211112212111111111111111111111111111111", "positions_angstrom": [[0.259, 2.374, 16.214], [9.567, 5.514, 16.4], [9.562, 9.841, 6.293], [7.435, 4.343, 11.475], [8.583, 8.67, 5.685], [4.549, 10.364, 15.193], [8.575, 2.924, 13.393], [3.155, 3.699, 7.848], [9.185, 4.072, 5.588], [2.831, 7.09, 17.93], [3.481, 10.214, 10.032], [1.187, 6.906, 11.766], [6.448, 7.784, 9.304], [2.905, 9.26, 7.58], [4.894, 8.256, 9.058], [5.817, 3.658, 9.542], [3.377, 8.903, 9.08], [1.441, 1.63, 7.283], [7.373, 2.01, 5.767], [2.531, 6.176, 7.298], [7.741, 3.559, 6.219], [5.068, 5.57, 7.577], [2.299, 7.861, 5.357], [6.284, 1.317, 8.039], [2.778, 0.005, 11.463], [1.268, 2.92, 9.57], [2.37, 1.547, 11.535], [6.518, 6.237, 9.766], [9.292, 2.682, 16.813], [8.574, 0.166, 7.309], [8.577, 8.474, 11.428], [7.752, 3.458, 7.874], [3.536, 9.543, 14.173], [6.892, 2.559, 8.954], [6.196, 4.887, 10.569], [10.129, 3.391, 13.403], [7.122, 0.737, 6.782], [2.515, 6.272, 5.68], [0.587, 4.054, 7.303], [8.629, 7.11, 12.364], [10.197, 5.021, 13.584], [3.452, 5.612, 9.664], [2.121, 0.061, 5.379], [1.067, 1.28, 5.714], [7.928, 10.022, 13.947], [4.037, 5.784, 5.203], [10.129, 0.573, 5.38], [2.079, 8.055, 9.641], [3.575, 5.255, 8.132], [0.416, 9.106, 6.804], [0.159, 2.902, 11.973], [7.108, 8.424, 6.383], [8.423, 0.858, 18.967], [5.492, 5.781, 6.017], [1.964, 9.177, 6.254], [7.26, 8.561, 10.49], [4.229, 7.287, 21.342], [1.657, 3.068, 8.02], [7.347, 8.009, 7.943], [1.539, 2.838, 11.144], [9.922, 8.432, 10.511], [6.373, 9.893, 6.224], [2.347, 4.142, 11.679], [6.976, 0.82, 13.884], [1.006, 8.238, 10.872], [0.985, 2.749, 5.005], [1.237, 5.369, 5.132], [7.682, 1.952, 10.227], [6.233, 7.219, 5.751], [6.572, 4.59, 5.691], [0.334, 4.105, 5.702], [3.467, 2.278, 14.591], [6.275, 6.687, 16.055], [2.434, 8.257, 23.174], [0.671, 3.324, 24.989], [4.183, 7.144, 23.461], [5.929, 5.737, 22.975], [9.265, 9.305, 20.443], [6.545, 9.486, 20.268], [7.687, 0.517, 24.926], [5.724, 0.788, 20.676], [4.179, 3.328, 24.988], [0.678, 0.515, 24.932], [4.177, 1.893, 23.463], [1.926, 9.653, 14.546], [0.683, 7.141, 23.468], [7.783, 9.359, 18.526], [7.675, 3.327, 24.985], [5.396, 1.839, 11.745], [3.437, 5.362, 13.915], [4.788, 4.525, 16.181], [7.864, 6.925, 21.337], [9.426, 4.476, 24.562], [1.475, 6.511, 17.217], [5.732, 3.948, 21.019], [2.422, 0.48, 22.977], [9.438, 0.757, 20.773], [3.947, 7.562, 11.774], [7.8, 2.78, 18.172], [2.425, 4.476, 24.563], [2.26, 3.059, 20.883], [5.927, 3.008, 23.167], [5.609, 5.818, 17.757], [4.176, 5.768, 24.929], [0.673, 1.89, 23.46], [4.189, 8.576, 24.989], [0.218, 8.282, 19.584], [0.732, 7.145, 21.287], [5.928, 4.478, 24.557], [7.683, 8.576, 24.987], [5.934, 8.26, 23.166], [5.624, 8.567, 15.847], [4.169, 7.691, 17.264], [9.426, 5.736, 22.982], [2.608, 6.209, 20.714], [6.447, 2.056, 16.659], [9.436, 9.729, 24.558], [9.437, 8.258, 23.174], [9.663, 8.854, 17.732], [3.742, 1.22, 17.225], [1.864, 9.088, 17.129], [0.688, 8.573, 24.995], [7.063, 4.523, 17.778], [6.126, 7.468, 20.561], [9.177, 5.334, 20.903], [7.678, 1.892, 23.456], [5.936, 9.726, 24.558], [7.678, 4.22, 21.36], [5.814, 5.56, 19.883], [5.93, 0.484, 22.975], [7.674, 5.769, 24.934], [7.683, 7.144, 23.462], [4.18, 0.517, 24.931], [2.424, 3.004, 23.177], [9.432, 0.483, 22.971], [2.419, 5.732, 22.979], [9.302, 3.867, 19.271], [4.11, 0.037, 19.653], [6.127, 2.512, 19.6], [3.488, 5.793, 18.728], [0.677, 5.765, 24.939], [2.434, 9.726, 24.563], [7.666, 1.437, 21.409], [9.425, 3.011, 23.169], [8.527, 9.749, 12.445], [4.954, 2.072, 15.53], [2.259, 7.825, 19.321], [1.142, 4.687, 20.319], [6.618, 9.816, 17.098], [8.944, 6.393, 14.122], [1.0, 10.297, 19.575], [10.235, 7.627, 14.705], [5.222, 5.297, 14.44], [9.727, 6.482, 19.202], [7.006, 2.402, 12.275], [0.341, 2.582, 14.612], [3.74, 10.172, 12.71], [5.081, 5.056, 11.73], [0.55, 1.96, 21.347], [2.314, 2.291, 19.15], [5.894, 3.452, 14.04], [1.197, 3.525, 16.911], [1.427, 9.617, 11.614], [2.525, 0.388, 18.412], [0.36, 9.358, 15.868], [0.079, 4.981, 17.869], [3.131, 5.958, 11.747], [4.278, 2.091, 21.403], [6.72, 7.527, 18.638], [0.804, 0.906, 16.707], [7.174, 8.721, 14.513], [4.169, 8.092, 14.467], [9.29, 10.237, 14.919], [3.708, 4.501, 21.092]]}, "structure_after_r2SCAN": {"cell_angstrom": [10.5, 10.5, 30.0], "elements": "Si O Si O O O O O O Si O O Si O O O Si O O O Si O O O Si O O O O O Si O Si Si Si Si Si Si O O O O O Si Si O O O Si O O Si O Si Si O O Si O Si O O O O Si O O O O O Si O O O O Hf O O O O Hf O O Hf O Hf Hf O O O O O Hf O Hf O Hf O Hf Hf Hf O Hf O Hf O Hf O Hf O O Hf O O Hf O Hf O O O O O O Hf Hf Hf Hf O O O O Hf O O O O O O O O O Hf O O O U O O O Te O O Te O U O O O O O O O O U U U U O O O O O O O", "tags": "110101100111101110000000111110101111000111001001001010011001101110010001122221121222121211112112111212122211222112112211121112211222222211112212111111111111111111111111111111", "positions_angstrom": [[0.445, 2.307, 16.194], [9.695, 5.338, 16.405], [9.562, 9.841, 6.293], [7.393, 4.305, 11.591], [8.583, 8.67, 5.685], [4.476, 10.244, 15.131], [8.617, 2.783, 13.418], [3.155, 3.699, 7.848], [9.185, 4.072, 5.588], [2.924, 7.012, 17.852], [3.587, 10.346, 9.952], [1.357, 7.368, 12.02], [6.467, 7.763, 9.305], [2.905, 9.26, 7.58], [4.934, 8.286, 9.043], [5.851, 3.613, 9.609], [3.447, 8.982, 9.07], [1.441, 1.63, 7.283], [7.373, 2.01, 5.767], [2.531, 6.176, 7.298], [7.741, 3.559, 6.219], [5.068, 5.57, 7.577], [2.299, 7.861, 5.357], [6.284, 1.317, 8.039], [2.881, 0.257, 11.35], [1.253, 2.937, 9.569], [2.685, 1.851, 11.474], [6.519, 6.22, 9.81], [9.521, 2.629, 16.91], [8.574, 0.166, 7.309], [8.627, 8.509, 11.387], [7.752, 3.458, 7.874], [3.495, 9.484, 14.039], [6.908, 2.555, 8.931], [6.198, 4.864, 10.621], [10.152, 3.298, 13.379], [7.122, 0.737, 6.782], [2.515, 6.272, 5.68], [0.587, 4.054, 7.303], [8.73, 7.111, 12.279], [10.174, 4.946, 13.465], [3.464, 5.619, 9.672], [2.121, 0.061, 5.379], [1.067, 1.28, 5.714], [7.885, 9.945, 13.929], [4.037, 5.784, 5.203], [10.129, 0.573, 5.38], [2.185, 8.153, 9.755], [3.575, 5.255, 8.132], [0.416, 9.106, 6.804], [0.229, 2.734, 11.992], [7.108, 8.424, 6.383], [8.465, 0.713, 18.87], [5.492, 5.781, 6.017], [1.964, 9.177, 6.254], [7.303, 8.551, 10.474], [4.276, 7.185, 21.237], [1.657, 3.068, 8.02], [7.347, 8.009, 7.943], [1.581, 2.966, 11.133], [9.998, 8.559, 10.525], [6.373, 9.893, 6.224], [2.05, 4.434, 11.637], [6.905, 0.721, 13.949], [1.083, 8.522, 10.923], [0.985, 2.749, 5.005], [1.237, 5.369, 5.132], [7.798, 1.973, 10.16], [6.233, 7.219, 5.751], [6.572, 4.59, 5.691], [0.334, 4.105, 5.702], [3.492, 2.113, 14.784], [6.243, 6.584, 15.953], [2.483, 8.189, 23.069], [0.72, 3.255, 24.884], [4.232, 7.075, 23.356], [5.978, 5.668, 22.87], [9.388, 9.172, 20.336], [6.608, 9.39, 20.131], [7.736, 0.448, 24.821], [5.824, 0.679, 20.64], [4.228, 3.259, 24.882], [0.726, 0.446, 24.827], [4.226, 1.824, 23.358], [1.881, 9.542, 14.425], [0.732, 7.072, 23.362], [7.787, 9.245, 18.362], [7.724, 3.258, 24.88], [5.6, 1.522, 11.56], [3.516, 5.263, 13.871], [4.991, 4.281, 16.041], [7.878, 6.864, 21.235], [9.474, 4.408, 24.457], [1.52, 6.371, 17.308], [5.767, 3.856, 20.942], [2.47, 0.412, 22.872], [9.519, 0.625, 20.666], [4.171, 7.582, 11.63], [7.888, 2.656, 18.134], [2.474, 4.407, 24.457], [2.356, 2.902, 20.722], [5.976, 2.94, 23.062], [5.729, 5.651, 17.626], [4.224, 5.699, 24.824], [0.722, 1.822, 23.355], [4.238, 8.507, 24.884], [0.275, 8.126, 19.418], [0.791, 6.984, 21.15], [5.977, 4.409, 24.451], [7.732, 8.508, 24.882], [5.982, 8.192, 23.061], [5.578, 8.434, 15.682], [4.119, 7.78, 17.116], [9.475, 5.668, 22.876], [2.681, 6.112, 20.608], [6.643, 1.928, 16.581], [9.485, 9.66, 24.453], [9.485, 8.19, 23.069], [9.668, 8.734, 17.61], [4.051, 0.916, 17.35], [1.763, 8.907, 16.997], [0.737, 8.505, 24.89], [7.197, 4.41, 17.698], [6.148, 7.373, 20.428], [9.11, 5.258, 20.841], [7.727, 1.824, 23.351], [5.985, 9.657, 24.452], [7.682, 4.123, 21.406], [5.94, 5.437, 19.801], [5.979, 0.415, 22.87], [7.723, 5.7, 24.829], [7.732, 7.075, 23.356], [4.228, 0.448, 24.826], [2.473, 2.936, 23.072], [9.48, 0.415, 22.866], [2.468, 5.664, 22.874], [9.307, 3.737, 19.33], [4.13, -0.179, 19.781], [6.214, 2.41, 19.543], [3.702, 5.772, 18.601], [0.726, 5.697, 24.834], [2.483, 9.657, 24.458], [7.752, 1.316, 21.307], [9.474, 2.942, 23.064], [8.513, 9.78, 12.422], [5.085, 1.881, 15.514], [2.369, 7.777, 19.236], [1.34, 4.549, 19.934], [6.642, 9.67, 16.926], [8.946, 6.33, 13.988], [1.093, 10.165, 19.449], [10.198, 7.55, 14.667], [5.3, 5.038, 14.239], [9.74, 6.344, 19.111], [7.115, 2.229, 12.17], [0.413, 2.572, 14.607], [3.704, 10.224, 12.633], [5.028, 5.045, 11.733], [0.621, 1.881, 21.226], [2.44, 2.04, 19.038], [5.753, 3.176, 13.785], [1.389, 3.439, 16.897], [1.419, 10.038, 11.404], [2.705, 0.118, 18.379], [0.335, 9.299, 15.774], [0.162, 4.802, 17.879], [3.127, 6.125, 11.713], [4.336, 2.008, 21.293], [6.751, 7.412, 18.513], [0.964, 0.805, 16.598], [7.188, 8.577, 14.387], [4.146, 8.028, 14.251], [9.242, 10.191, 14.915], [3.746, 4.407, 20.987]]}, "run_times": ["melt and quench of 2 cells with the learned potential PET-MAD, 64 runs (174 atoms): 2,227 to 6,177 s each on 4 vCPUs (AMD EPYC, Intel Xeon).", "r²SCAN relaxation, 127 runs (174 atoms): 573 to 6,241 s each on 16 vCPUs (AMD EPYC, Intel Xeon).", "HSE06 single point, 4 runs (174 atoms): 844 to 1,177 s each on 16 vCPUs (AMD EPYC)."]}